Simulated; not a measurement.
{"film": "amorphous In–Ga–Zn oxide (In:Ga:Zn = 1:1:2)", "defect": "one added H", "method": "Plane-wave PAW DFT in VASP 6.6.1, with the potentials In_d, Ga_d_GW, Zn, O and H, at 450 eV, in a periodic amorphous cell of about 72 metal atoms, made self-consistent at the one k-point (¼, ¼, ¼). Each run begins with a rough one in PBEsol, which in a charged cell gives a BRMIX warning, as it starts from neutral atoms. Every run is a single point at a structure that r²SCAN relaxed in our DFT code, in a cell that a learned potential had quenched. A defect's structure is a minimum from a search about one site. It needn't be the lowest there, nor its charge the stable one. The cell has one defect for about 100 O, and a uniform background cancels any charge. Its O are matched to the perfect film's by the least movement, which also names any vacant site, and a distance from the defect is from the nearest of that site and its H. The O K edge is the absorption of X-rays by one O's 1s electron, in the dipole approximation, as the mean of three polarisations. The cell is made self-consistent, without spin, with a whole 1s electron or half of one taken from that O and from the cell, in the meta-GGA r²SCAN or LAK. With that density held, the empty levels are found at four special k-points. A line's energy is its level, plus the cost in total energy of the whole hole in the same functional, plus one constant for each method, which puts crystalline ZnO's highest peak at 537.6 eV, the median of seven published spectra, which span 1.1 eV. Lines are Gaussians, 1 eV wide at half height, and there are no vibrations or excitations of a second electron. Everything is for 528 to 548 eV. The edge is where the cross-section first reaches 0.25 Mb, the mean energy is weighted by it, and a peak is a maximum that stands out by 3% of the highest. An initial-state shift is the depth of r²SCAN's 1s level with no hole, less the mean in the perfect cell. For that, the levels of the half of the atoms that lie furthest from the defect are aligned with the perfect cell's. The O is the hydroxyl's, or at a vacancy the one within 4 Å whose level the vacancy changes most, up or down. It's compared with the O at the same site of the perfect film. A film's spectrum would be the mean over all its O. The initial-state shifts aren't corrected for the charged defect's periodic images or background. In, Ga and Zn count as bonded to O within 2.65, 2.35 and 2.5 Å, and to H within 2.45, 2.2 and 2.25, and H to O within 1.3. Sites with no such form, which can be most of them, give no value. Two sites that lead to one form count once, and a quantity is over those that have it in all its methods.", "film's_making": "The film is modelled by 8 cubic, periodic and stoichiometric cells of 162 atoms, with no surface and no hydrogen of their own. A learned potential cooled each from a melt, at 30 K/ps from 1,900 to 700 K, at no pressure. Most compositions were cooled more slowly, but those like this one then tend to crystallise. r²SCAN relaxed the cells to zero pressure, though a cube keeps a shear stress of about 1 GPa, and aged them: it put a vacancy (neutral, and +2) or a proton at each O, or a hydride beside each metal atom, relaxed, undid that and relaxed again, and kept any form that was over 0.04 eV lower with no O–O or metal–metal bond. A wider search can still find lower ones. A sputtered or ALD film isn't made so, and its structure may differ.", "known_errors": "At three sites in r²SCAN with a whole hole, a 3×3×3 mesh in place of the four k-points changed the cross-section by 1% on average, and moved the edge and peaks by at most 0.1 eV, though a faint peak can come or go. No larger cell was tried, and no second code has repeated a spectrum.", "lab_check": "Six measured peaks of crystalline β-Ga₂O₃, In₂O₃ and Mg(OH)₂ were compared with our nearest ones. On the scale that we had fixed beforehand, from the highest peaks of ZnO and MgO, r²SCAN's with a whole hole were 1.0 eV off on average, or 30% of the peaks' spacing, which misses our bar of 15%. That matched different peaks of MgO, so after seeing the spectra we set the scale here on ZnO alone. On it the miss is 0.5 eV (15%) with a whole hole in either functional, which is no fresh test. Half a hole does as well on the oxides, but gives no separate first peak in the hydroxide. The heights weren't checked, and we found no measured spectrum of a film like these or of a defect.", "summary_of": "O K edges", "density_g/cm³": 5.67, "cells": 8, "the change from the perfect film in the edge of a hydroxyl's O at charge +1, in eV": {"values": 34, "how_many_of_those_are_of_a_form_that": {"lies over another that a wider search found at its site": 3, "leaves a lasting rearrangement of the film": 7}, "mean": {"r²SCAN, whole hole": 1.88, "r²SCAN, half a hole": 2.11, "LAK, whole hole": 1.94}, "standard_deviation": {"r²SCAN, whole hole": 0.3, "r²SCAN, half a hole": 0.3, "LAK, whole hole": 0.35}, "least": {"r²SCAN, whole hole": 1.15, "r²SCAN, half a hole": 1.43, "LAK, whole hole": 0.94}, "most": {"r²SCAN, whole hole": 2.42, "r²SCAN, half a hole": 2.61, "LAK, whole hole": 2.53}, "mean_by_the_atom's_neighbours,_or_for_a_hydroxyl's_H_by_its_O's": {"GaZn (4 values)": {"r²SCAN, whole hole": 1.88, "r²SCAN, half a hole": 2.18, "LAK, whole hole": 1.94}, "In2Zn (7 values)": {"r²SCAN, whole hole": 1.86, "r²SCAN, half a hole": 2.11, "LAK, whole hole": 1.9}, "InGa (3 values)": {"r²SCAN, whole hole": 1.89, "r²SCAN, half a hole": 1.97, "LAK, whole hole": 2.07}, "InGaZn (3 values)": {"r²SCAN, whole hole": 2.12, "r²SCAN, half a hole": 2.22, "LAK, whole hole": 2.17}, "InZn2 (9 values)": {"r²SCAN, whole hole": 1.96, "r²SCAN, half a hole": 2.17, "LAK, whole hole": 2.01}, "Zn3 (3 values)": {"r²SCAN, whole hole": 1.54, "r²SCAN, half a hole": 1.95, "LAK, whole hole": 1.53}}}, "the change from the perfect film in the mean energy of a hydroxyl's O at charge +1, in eV": {"values": 34, "how_many_of_those_are_of_a_form_that": {"lies over another that a wider search found at its site": 3, "leaves a lasting rearrangement of the film": 7}, "mean": {"r²SCAN, whole hole": 0.88, "r²SCAN, half a hole": 1.37, "LAK, whole hole": 0.91}, "standard_deviation": {"r²SCAN, whole hole": 0.22, "r²SCAN, half a hole": 0.22, "LAK, whole hole": 0.23}, "least": {"r²SCAN, whole hole": 0.33, "r²SCAN, half a hole": 0.86, "LAK, whole hole": 0.33}, "most": {"r²SCAN, whole hole": 1.32, "r²SCAN, half a hole": 1.77, "LAK, whole hole": 1.35}, "mean_by_the_atom's_neighbours,_or_for_a_hydroxyl's_H_by_its_O's": {"GaZn (4 values)": {"r²SCAN, whole hole": 0.81, "r²SCAN, half a hole": 1.3, "LAK, whole hole": 0.82}, "In2Zn (7 values)": {"r²SCAN, whole hole": 0.86, "r²SCAN, half a hole": 1.33, "LAK, whole hole": 0.87}, "InGa (3 values)": {"r²SCAN, whole hole": 0.84, "r²SCAN, half a hole": 1.31, "LAK, whole hole": 0.87}, "InGaZn (3 values)": {"r²SCAN, whole hole": 1.03, "r²SCAN, half a hole": 1.47, "LAK, whole hole": 1.07}, "InZn2 (9 values)": {"r²SCAN, whole hole": 0.86, "r²SCAN, half a hole": 1.36, "LAK, whole hole": 0.9}, "Zn3 (3 values)": {"r²SCAN, whole hole": 0.91, "r²SCAN, half a hole": 1.45, "LAK, whole hole": 0.93}}}, "the edge of a hydroxyl's O at charge +1, in eV": {"values": 34, "how_many_of_those_are_of_a_form_that": {"lies over another that a wider search found at its site": 3, "leaves a lasting rearrangement of the film": 7}, "mean": {"r²SCAN, whole hole": 533.48, "r²SCAN, half a hole": 533.63, "LAK, whole hole": 533.45}, "standard_deviation": {"r²SCAN, whole hole": 0.43, "r²SCAN, half a hole": 0.5, "LAK, whole hole": 0.46}, "least": {"r²SCAN, whole hole": 532.66, "r²SCAN, half a hole": 532.51, "LAK, whole hole": 532.64}, "most": {"r²SCAN, whole hole": 534.38, "r²SCAN, half a hole": 534.55, "LAK, whole hole": 534.36}, "mean_by_the_atom's_neighbours,_or_for_a_hydroxyl's_H_by_its_O's": {"GaZn (4 values)": {"r²SCAN, whole hole": 533.82, "r²SCAN, half a hole": 534.21, "LAK, whole hole": 533.79}, "In2Zn (7 values)": {"r²SCAN, whole hole": 533.24, "r²SCAN, half a hole": 533.35, "LAK, whole hole": 533.22}, "InGa (3 values)": {"r²SCAN, whole hole": 533.19, "r²SCAN, half a hole": 533.16, "LAK, whole hole": 533.28}, "InGaZn (3 values)": {"r²SCAN, whole hole": 534.01, "r²SCAN, half a hole": 534.05, "LAK, whole hole": 534.0}, "InZn2 (9 values)": {"r²SCAN, whole hole": 533.54, "r²SCAN, half a hole": 533.65, "LAK, whole hole": 533.48}, "Zn3 (3 values)": {"r²SCAN, whole hole": 533.43, "r²SCAN, half a hole": 533.73, "LAK, whole hole": 533.3}}}, "the mean energy of a hydroxyl's O at charge +1, in eV": {"values": 34, "how_many_of_those_are_of_a_form_that": {"lies over another that a wider search found at its site": 3, "leaves a lasting rearrangement of the film": 7}, "mean": {"r²SCAN, whole hole": 539.37, "r²SCAN, half a hole": 540.07, "LAK, whole hole": 539.34}, "standard_deviation": {"r²SCAN, whole hole": 0.24, "r²SCAN, half a hole": 0.27, "LAK, whole hole": 0.26}, "least": {"r²SCAN, whole hole": 539.04, "r²SCAN, half a hole": 539.63, "LAK, whole hole": 539.02}, "most": {"r²SCAN, whole hole": 539.97, "r²SCAN, half a hole": 540.65, "LAK, whole hole": 539.96}, "mean_by_the_atom's_neighbours,_or_for_a_hydroxyl's_H_by_its_O's": {"GaZn (4 values)": {"r²SCAN, whole hole": 539.32, "r²SCAN, half a hole": 540.09, "LAK, whole hole": 539.27}, "In2Zn (7 values)": {"r²SCAN, whole hole": 539.15, "r²SCAN, half a hole": 539.78, "LAK, whole hole": 539.12}, "InGa (3 values)": {"r²SCAN, whole hole": 539.47, "r²SCAN, half a hole": 540.15, "LAK, whole hole": 539.47}, "InGaZn (3 values)": {"r²SCAN, whole hole": 539.66, "r²SCAN, half a hole": 540.42, "LAK, whole hole": 539.65}, "InZn2 (9 values)": {"r²SCAN, whole hole": 539.41, "r²SCAN, half a hole": 540.1, "LAK, whole hole": 539.38}, "Zn3 (3 values)": {"r²SCAN, whole hole": 539.54, "r²SCAN, half a hole": 540.28, "LAK, whole hole": 539.49}}}}